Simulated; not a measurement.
{"formula": "PtSn2", "space_group": "Fm-3m", "property": "lattice thermal conductivity", "of": {"temperature_K": 300}, "method": {"name": "the phonons' Boltzmann equation with three-phonon, four-phonon and isotope scattering but none by electrons, and wave-like tunnelling between branches, on forces from r²SCAN", "program": "The DFT code, phono3py 4.13 and FourPhonon 1.3, with our own scripts for the force constants", "known_error": "In our test on six metals, against the lattice's part in published calculations that have the electrons' scattering, three came within 15% and three were about 2 to 4 times too high, and four carbides and nitrides that we checked for their high values were 4 to 9 times too high."}, "notes": ["The conductivity is a mean over directions, for the perfect lattice as it is at 0 K, whether or not that survives to this temperature.", "The force constants were fitted to the forces in 70 randomly displaced supercells, without the long-range forces of Born charges, which need a gap.", "In r²SCAN the crystal has no gap, or one of under 0.1 eV. Heat that electrons carry, which is most of a good metal's, is left out, and so is their scattering of phonons. In our test, InAs, InSb and black phosphorus, whose calculated gaps are under 0.1 eV, came within 13% of their measured conductivities. Cu, TiC and θ-TaN came within 15% of the lattice's part in published calculations that have that scattering, but W was 4 times as high. Al was about 2 to 3.5 times as high as published even without it.", "The strongest bonds set the cubic forces' share, which says little of a loosely held atom.", "The carriers' medians are weighted by the heat that each mode carries, and that of the free path needn't be the product of the other two. These medians follow whichever modes still carry the heat, so more scattering can raise them.", "Branches are counted from the lowest at each wavevector.", "The phonons' mesh has 4,913 wavevectors, and a listed mode's share of the heat is that of all its equivalent wavevectors together. The modes nearest Γ also stand for the longer waves that the mesh misses, so their shares, and those of the lowest frequencies, depend on the mesh.", "Tunnelling between branches is in the conductivity, and is left out of the shares of the heat and of the medians. Tunnelling isn't calculated again for any figure in grains, with one isotope or without four-phonon scattering.", "The grains' walls are taken to scatter every phonon.", "The heat capacity and the diffusivity too are the vibrations' alone.", "The supercells' electrons are smeared by 0.2 eV, which weakens any anomaly that comes from the Fermi surface.", "Wavevectors q are in the reciprocal axes of the conventional cell.", "The values leave out spin–orbit coupling."], "structure": {"cell": {"a": 6.48}, "sites": [["Pt", "4a", 0, 0, 0], ["Sn", "8c", 0.25, 0.25, 0.25]], "relaxed_in": "r²SCAN", "starting_structure": "a measured one from the Crystallography Open Database"}, "values": {"conductivity_W_per_m_K": 3.5, "isotopically_pure_conductivity_W_per_m_K": 3.6, "conductivity_in_100_nm_grains_W_per_m_K": 2.7, "lattice_thermal_diffusivity_mm2_per_s": 2.0, "isochoric_heat_capacity_MJ_per_m3_K": 1.78, "heat_carriers": {"median_free_path_nm": 9.0, "median_speed_km_per_s": 1.6, "median_lifetime_ps": 5.7, "percent_of_heat_capacity_that_carries_half_the_heat": 4.8}, "frequency_below_which_heat_is_carried_cm-1": {"50%": 50, "90%": 130}, "percent_of_heat_by_frequency_cm-1": {"0 to 20": 18, "20 to 40": 22, "40 to 60": 19, "60 to 80": 11, "80 to 100": 5, "100 to 120": 10, "120 to 140": 8, "140 to 160": 5, "over 160": 1}, "percent_of_heat_by_branch": {"1": 21, "2": 26, "3": 25, "4": 5, "5": 6, "6": 9, "7 to 9": 7}, "modes_that_carry_the_most_heat": [{"branch": 3, "at": "q = (1/17, 1/17, 1/17)", "equivalent_wavevectors": 8, "frequency_cm-1": 19, "speed_km_per_s": 3.5, "lifetime_ps": 69, "percent_of_heat": 4.5}, {"branch": 3, "at": "q = (2/17, 0, 0)", "equivalent_wavevectors": 6, "frequency_cm-1": 22, "speed_km_per_s": 3.5, "lifetime_ps": 85, "percent_of_heat": 3.9}, {"branch": 1, "at": "q = (1/17, 1/17, 1/17)", "equivalent_wavevectors": 8, "frequency_cm-1": 9, "speed_km_per_s": 1.6, "lifetime_ps": 200, "percent_of_heat": 2.9}, {"branch": 2, "at": "q = (1/17, 1/17, 1/17)", "equivalent_wavevectors": 8, "frequency_cm-1": 9, "speed_km_per_s": 1.6, "lifetime_ps": 200, "percent_of_heat": 2.9}, {"branch": 2, "at": "q = (2/17, 2/17, 0)", "equivalent_wavevectors": 12, "frequency_cm-1": 15, "speed_km_per_s": 1.7, "lifetime_ps": 150, "percent_of_heat": 2.6}, {"branch": 3, "at": "q = (3/17, 1/17, 1/17)", "equivalent_wavevectors": 24, "frequency_cm-1": 35, "speed_km_per_s": 3.2, "lifetime_ps": 20, "percent_of_heat": 2.4}, {"branch": 3, "at": "q = (2/17, 2/17, 0)", "equivalent_wavevectors": 12, "frequency_cm-1": 30, "speed_km_per_s": 3.3, "lifetime_ps": 25, "percent_of_heat": 1.7}, {"branch": 2, "at": "q = (3/17, 1/17, 1/17)", "equivalent_wavevectors": 24, "frequency_cm-1": 17, "speed_km_per_s": 1.7, "lifetime_ps": 40, "percent_of_heat": 1.3}], "heat_capacity_weighted_anharmonic_linewidth_percent_of_frequency": 2.4, "cubic_forces_at_classical_thermal_displacements_percent_of_harmonic": 21, "four_phonon_percent_of_heat_carrying_phonons_scattering": 8, "tunnelling_percent_of_conductivity": 4}, "ground_state": {"method": "r²SCAN", "program": "dft", "energy_above_hull_meV_per_atom": 0, "magnetic_order": "none"}, "notes_on_the_results": {"notes": ["The conductivity would be 9% higher without four-phonon scattering, and unchanged in the relaxation-time approximation.", "Our own correction for the longest sound waves, which phono3py's mesh samples poorly, gives 8% of the conductivity.", "A separate calculation of its harmonic spectrum, by frozen waves, found no imaginary mode at its own wavevectors."]}, "run_times": {"this_property": ["Drawing of randomly displaced supercells: 1 s on 4 vCPUs (Intel Xeon).", "r²SCAN single point, 68 runs: from 11 s (24 atoms, 3×3×3 k-mesh) to 1.8 min (30 atoms, 80 k-points) on 16 vCPUs, summing to 35 min.", "r²SCAN single point, 6 runs (18 atoms, 36 k-points): 35 to 37 s each on 4 vCPUs (AMD EPYC), summing to 3.6 min.", "phono3py and FourPhonon, phonon Boltzmann transport with three-phonon scattering and randomly sampled four-phonon processes, after a fit of force constants to given forces (3 atoms, 4,913 three-phonon q-points): 63 s on 16 vCPUs (AMD EPYC).", "Together these used 9.9 vCPU-hours."]}}